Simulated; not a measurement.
{"reaction": "AlH2Cl → AlH2 + Cl", "what": "Loss of Cl from chlorodihydridoaluminium as a radical, in the gas", "about": "Each species is calculated as one uncharged molecule in vacuum, in its lowest form found, whatever its form in a real solid, liquid or vapour. Molecules are chosen to fill series, and some have never been made.", "series": ["Loss of Cl from MH2Cl as a radical, in the gas", "Loss of X from AlH2X as a radical, in the gas", "Loss of Cl from AlClZ2 as a radical, in the gas", "Loss of Cl from AlClₙH₃₋ₙ as a radical, in the gas"], "method": {"program": "The DFT code, in Gaussian basis sets, with all electrons and scalar relativity (X2C).", "structures": "Shapes, conformers and spins were searched with the learned potential OrbMol-v2. The lowest few of each spin were then relaxed in PBE0-D3(BJ), which also gave the harmonic vibrations. That used x2c-TZVPPall on C and H, and the energies' basis on other atoms.", "energies": "Single points on those structures, each with a search for lower electronic states, in x2c-TZVPPall (quadruple zeta from K on) with added diffuse functions, and with no counterpoise correction. Open shells are unrestricted, and so is a singlet where that lowers it. Each species has the spin that is lowest in ωB97M-V, which is the main method. ωB97M(2) is a double hybrid.", "CCSD(T)": "On restricted Hartree–Fock orbitals, in x2c-TZVPPall, plus MP2's change on going to x2c-QZVPPall with added diffuse functions. Hf to Hg instead have cc-pwCVTZ-PP and cc-pwCVQZ-PP, with core potentials. The valence is correlated, with any shells just under it, and the rest is frozen. It isn't extrapolated to a complete basis.", "thermal_terms": "An ideal gas at 1 bar, of rigid rotors with PBE0-D3(BJ)'s unscaled harmonic vibrations. The entropy of modes under about 100 cm⁻¹ is damped by Grimme's formula. Only one conformer counts, so entropies and free energies of floppy molecules are rough. All the methods share these terms, and the spin–orbit shift.", "charges_and_bond_orders": "Intrinsic charges and spin populations come from the DFT code's own form of intrinsic atomic orbitals, and bond orders are Wiberg–Mayer indices in similar orbitals.", "spin_orbit_coupling": "Only degenerate radicals' first-order lowering is counted, from their PBE0 orbitals, or for a free atom from the DFT code's built-in PBE atom."}, "check_against_measurements": "This reaction counts as unchecked, as the check had too few cases like it. On 36 measured main-group bond enthalpies (nearly all to H, halogens or alkyls, and none of them to Ga or In), ωB97M-V is off by a mean of 10 kJ/mol (3.1%), and passes the marks that were set beforehand.", "check_of_the_search": "Of 139 random reactions that were searched again, with 2.5 times the effort and other random starts, 0 of 263 species and 2 of 32 saddles came out over 4 kJ/mol lower. The largest fall in a barrier was 41 kJ/mol (13%). The reaction enthalpies moved by a mean of 0.1 kJ/mol (0.04%). That leaves out 1 whose repeat hadn't ended.", "products_less_reactants": {"enthalpy_at_298_K_kJ_per_mol": {"ωB97M-V": 510.0, "PBE0-D3(BJ)": 489.5, "r²SCAN-D4": 494.3, "ωB97M(2)": 502.4, "CCSD(T)": 497.7}, "agreement": "The 5 values agree on its sign. They span 21 kJ/mol, or 4% of ωB97M-V's.", "its_parts_kJ_per_mol": {"ωB97M-V electronic energy": 520.3, "spin–orbit shift": -3.7, "PBE0-D3(BJ) zero-point energy": -11.3, "heating to 298 K": 4.7}, "PBE0-D3(BJ)_entropy_at_298_K_J_per_mol_K": 125, "ωB97M-V_Gibbs_energy_at_1_bar_kJ_per_mol": {"298 K": 473, "500 K": 447, "700 K": 421}, "D3(BJ)_dispersion's_part_of_PBE0's_value_kJ_per_mol": 2.8}, "the_broken_bond_in_PBE0-D3(BJ)": {"ligand": "Cl", "distances_Å": {"Al–Cl": 2.097}, "bond_order": 0.97, "relaxed_force_constant_N_per_m": 255, "ligand's_intrinsic_charge_e": -0.38, "ligand's_Bader_charge_e": -0.83, "electronic_energy_to_part_the_unrelaxed_fragments_kJ_per_mol": 501, "their_relaxation_afterwards_kJ_per_mol": {"the rest": -3, "the ligand": 0}}, "ceilings_on_the_rate": {"method": "A rough ceiling, as no path was searched: the equilibrium constant, times the rate at which the two products would rejoin if every collision of hard spheres 5 Å across did so, and at most kT/h. A barrier to rejoining, a change of spin or the need to line up makes the real rate lower, perhaps by powers of ten. It's the forward rate alone, in the high-pressure limit, so a small molecule at a reactor's pressure can be far slower, and a surface far faster. The rates aren't checked against measurements, and an error of 10 kJ/mol changes one 8-fold at 300 °C. The methods share their entropies, whose error can be tenfold too, and isn't in the spread.", "200 °C": {"log10_of_the_rate_per_s": {"ωB97M-V": -39.7, "PBE0-D3(BJ)": -37.5, "r²SCAN-D4": -38.0, "ωB97M(2)": -38.9, "CCSD(T)": -38.4}, "spread_across_methods_in_powers_of_ten": 2.3, "in_ωB97M-V": {"set_by": "the products' parting", "ΔH_kJ_per_mol": 511, "log10_of_the_prefactor_of_exp(−ΔH/RT)_per_s": 16.7}}, "300 °C": {"log10_of_the_rate_per_s": {"ωB97M-V": -29.9, "PBE0-D3(BJ)": -28.1, "r²SCAN-D4": -28.5, "ωB97M(2)": -29.3, "CCSD(T)": -28.8}, "spread_across_methods_in_powers_of_ten": 1.9, "in_ωB97M-V": {"set_by": "the products' parting", "ΔH_kJ_per_mol": 511, "log10_of_the_prefactor_of_exp(−ΔH/RT)_per_s": 16.6}}, "400 °C": {"log10_of_the_rate_per_s": {"ωB97M-V": -23.1, "PBE0-D3(BJ)": -21.5, "r²SCAN-D4": -21.8, "ωB97M(2)": -22.5, "CCSD(T)": -22.1}, "spread_across_methods_in_powers_of_ten": 1.6, "in_ωB97M-V": {"set_by": "the products' parting", "ΔH_kJ_per_mol": 511, "log10_of_the_prefactor_of_exp(−ΔH/RT)_per_s": 16.6}}}, "species": [{"species": "AlH2Cl", "name": "chlorodihydridoaluminium", "formula": "H2AlCl", "spin": "singlet", "starts_relaxed": {"by the learned potential": 16, "by DFT, until clearly higher": 3}, "in_PBE0-D3(BJ)": {"bonds_to_the_centre": [{"ligand": "H", "count": 2, "distances_Å": {"Al–H": 1.574}, "bond_order": 0.9, "relaxed_force_constant_N_per_m": 221, "ligand's_intrinsic_charge_e": -0.23}, {"ligand": "Cl", "count": 1, "distances_Å": {"Al–Cl": 2.097}, "bond_order": 0.97, "relaxed_force_constant_N_per_m": 255, "ligand's_intrinsic_charge_e": -0.38}], "angles_degrees": {"Cl–Al–H": [117], "H–Al–H": [125]}, "centre's_charge_e": {"intrinsic": 0.85, "Bader": 2.27}, "dipole_moment_D": 1.29, "highest_filled_level_eV": -8.59, "orbital_gap_eV": 6.91, "zero_point_energy_kJ_per_mol": 37.9, "entropy_at_298_K_J_per_mol_K": 253, "strongest_harmonic_infrared_bands_[cm⁻¹,km/mol]": [[506, 61], [599, 198], [773, 271], [1955, 81], [1972, 207]], "atoms_Å": "Al 0.000 0.000 0.000; H -0.315 -0.168 -1.532; H 1.080 0.975 0.599; Cl -1.105 -1.166 1.348"}}, {"species": "AlH2", "name": "aluminium dihydride", "formula": "H2Al", "spin": "doublet", "⟨S²⟩_in_ωB97M-V": 0.751, "starts_relaxed": {"by the learned potential": 8, "by DFT, until clearly higher": 3}, "in_PBE0-D3(BJ)": {"bonds_to_the_centre": [{"ligand": "H", "count": 2, "distances_Å": {"Al–H": 1.601}, "bond_order": 0.94, "relaxed_force_constant_N_per_m": 193, "ligand's_intrinsic_charge_e": -0.22}], "angles_degrees": {"H–Al–H": [118]}, "centre's_charge_e": {"intrinsic": 0.43, "Bader": 1.45}, "centre's_intrinsic_spin_population": 0.88, "dipole_moment_D": 0.42, "highest_filled_level_eV": -5.61, "orbital_gap_eV": 3.4, "zero_point_energy_kJ_per_mol": 26.5, "entropy_at_298_K_J_per_mol_K": 214, "strongest_harmonic_infrared_bands_[cm⁻¹,km/mol]": [[760, 200], [1815, 93], [1857, 324]], "atoms_Å": "Al 0.000 0.000 0.000; H -0.313 0.909 1.281; H 1.532 -0.259 -0.386"}}, {"species": "Cl", "name": "chlorine atom", "formula": "Cl", "smiles": "[Cl]", "spin": "doublet", "⟨S²⟩_in_ωB97M-V": 0.752}], "run_times": ["search over shapes, conformers and spins, with the learned potential OrbMol-v2, 2 runs (3 to 4 atoms): 13 to 15 s each on 4 vCPUs (AMD EPYC).", "PBE0-D3(BJ) relaxations and vibrations, in the DFT code, 3 runs (1 to 4 atoms): 5 to 37 s each on 4 vCPUs (AMD EPYC, Intel Xeon).", "single points in four functionals, with PBE0's charges and bond orders, in the DFT code, 3 runs (1 to 4 atoms): 7 to 20 s each on 4 vCPUs (AMD EPYC, Intel Xeon).", "CCSD(T) in a triple-zeta basis, and MP2 in a quadruple-zeta one, in the DFT code, 3 runs (1 to 4 atoms): 4 to 10 s each on 4 vCPUs (AMD EPYC).", "PBE0-D3(BJ) single points of the two unrelaxed fragments, in the DFT code (3 atoms): 5 s on 4 vCPUs (AMD EPYC)."]}